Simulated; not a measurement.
{"formula": "Na3Cr2SbTe6", "space_group": "C2/m", "property": "electric field gradients and quadrupole couplings", "method": {"name": "r²SCAN+rVV10", "program": "dft", "known_error": "In our tests on 74 crystals, none a known magnet or with a U, 83 quadrupole couplings lay typically 10% from the measured ones, but small ones can be far off, and in four salts with nearly degenerate d orbitals Fe's Mössbauer splittings were mostly 1.6 to 3 times too large."}, "notes": ["The gradients are for atoms at rest. Vzz is the tensor's principal value of largest size. A coupling is the size of eQVzz/h, for the isotope's tabulated quadrupole moment Q (Stone, IAEA, INDC(NDS)-0833, 2021). A site's number counts its element's sites in the structure's order.", "Spin–orbit coupling is left out, which can move the gradients at and beside Sb and Te. In our tests it moved some heavy elements' by next to nothing, and Bi's in Bi₂Se₃ by over half.", "The gradients are those of the magnetic state, whose order, uneven filling of the orbitals or slight distortion can give a site a gradient or an asymmetry that the structure's symmetry forbids. Where it makes a site's atoms differ, the largest is given. An NQR line leaves out the hyperfine field of that order, which would split it.", "The remaining notes are on the crystal's structure and ground state.", "r²SCAN+rVV10 can choose the wrong magnetic order, or give one to a crystal that really has none."], "caution": "Some of these results are doubtful; see the notes after them.", "values": {"sites": {"Na1": {"Vzz_1e21_V_per_m2": -0.52, "asymmetry": 0.18, "isotope": "23Na", "quadrupole_coupling_size_MHz": 1.31, "highest_NQR_line_MHz": 0.659}, "Na2": {"Vzz_1e21_V_per_m2": -0.3, "asymmetry": 0.92, "isotope": "23Na", "quadrupole_coupling_size_MHz": 0.748, "highest_NQR_line_MHz": 0.424}, "Cr": {"Vzz_1e21_V_per_m2": 0.19, "asymmetry": 0.13, "isotope": "53Cr", "quadrupole_coupling_size_MHz": 0.689, "highest_NQR_line_MHz": 0.346}, "Sb": {"Vzz_1e21_V_per_m2": 1.17, "asymmetry": 0.32, "Vzz_axis": "at 36° to its shortest bond (to Te)", "isotope": "121Sb", "quadrupole_coupling_size_MHz": 15.4, "highest_NQR_line_MHz": 4.53}, "Te1": {"Vzz_1e21_V_per_m2": 7.88, "asymmetry": 0.58}, "Te2": {"Vzz_1e21_V_per_m2": 8.13, "asymmetry": 0.64}}}, "structure": {"cell": {"a": 7.19, "b": 12.459, "c": 7.779, "beta": 108.06}, "sites": [["Na", "2a", 0, 0, 0], ["Na", "4g", 0, 0.3438, 0], ["Cr", "4h", 0, 0.1675, 0.5], ["Sb", "2d", 0, 0.5, 0.5], ["Te", "4i", 0.2124, 0, 0.7108], ["Te", "8j", 0.2494, 0.1792, 0.2869]], "relaxed_in": "r²SCAN+rVV10", "starting_structure": "a calculated one from the Alexandria database"}, "ground_state": {"method": "r²SCAN+rVV10", "program": "dft", "energy_above_hull_meV_per_atom": 26, "magnetic_order": "ferromagnetic"}, "notes_on_the_results": {"notes": ["By Löwdin's projections, Sb's p orbital along the axis of Vzz holds 0.89 electrons, and the two across it 0.88 each on average. These counts move charge from anions to cations, so they compare only between sites with like neighbours, and to about 0.03 electron. In our tests an imbalance of under 0.2 electron followed the gradient poorly.", "Where the asymmetry is near 1, Vzz's sign and axis say little.", "The remaining notes are on the crystal's structure and ground state.", "Calculated moments can open a gap as narrow as this crystal's in one that is really a metal, as r²SCAN's do in TaSe₂, though a real gap may also be wider."]}, "run_times": {"this_property": ["r²SCAN+rVV10 single point with electric field gradients (12 atoms, 160 k-points, spin-polarised): 41 s on 16 vCPUs (Intel Xeon).", "r²SCAN+rVV10 single point (12 atoms, 160 k-points, spin-polarised): 21 s on 16 vCPUs (AMD EPYC).", "Together these used 17 vCPU-minutes."]}}